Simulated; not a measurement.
{"formula": "NaSn(HPO4)F", "space_group": "Pnma", "property": "band gap", "method": {"name": "HSE06, without phonons or spin–orbit coupling, but for the values that name the coupling", "program": "dft"}, "notes": ["HSE06's band edges were sought on its k-mesh, at points where the ground state's bands lie at or near their edges, and where its own levels pointed to a narrower gap. So a place that symmetry doesn't fix is usually taken from those bands, and is only rough.", "The change that spin–orbit coupling makes to the gap is from HSE06 made self-consistent with it.", "Coordinates of k are in the reciprocal axes of the conventional cell."], "values": {"band_gap_eV": 4.53, "gap_type": "indirect", "valence_top_at": "zone-boundary point k = (0, 0.5, 0)", "conduction_bottom_at": "near k = (0.48, 0, 0)", "least_direct_gap_eV": 4.96, "least_direct_gap_at": "near k = (0, 0.48, 0)", "band_gap_with_spin_orbit_eV": 4.51, "least_direct_gap_with_spin_orbit_eV": 4.94}, "structure": {"cell": {"a": 4.74, "b": 5.187, "c": 18.553}, "sites": [["Na", "4c", 0.2252, 0.25, 0.008], ["Sn", "4c", 0.286, 0.25, 0.6411], ["H", "4c", 0.1822, 0.25, 0.2557], ["P", "4c", 0.263, 0.25, 0.3714], ["O", "4c", 0.3493, 0.25, 0.2872], ["O", "4c", 0.4461, 0.25, 0.1232], ["O", "8d", 0.0997, 0.5091, 0.9039], ["F", "4c", 0.1645, 0.25, 0.5358]], "relaxed_in": "r²SCAN+rVV10", "starting_structure": "a measured one from the Crystallography Open Database"}, "ground_state": {"method": "r²SCAN+rVV10", "program": "dft", "energy_above_hull_meV_per_atom": 0, "band_gap_eV": 3.79, "band_gap_with_spin_orbit_eV": 3.78, "magnetic_order": "none"}, "notes_on_the_results": {"on_the_method": {"known_error": "In our tests on crystals other than halides to which it gave 4 to 6 eV, HSE06 missed 14 measured band gaps by 0.4 eV on average, nearly always too narrow, and 28 edges of absorption by as much, either way."}}, "run_times": {"this_property": ["HSE06 single point with band energies, 2 runs (36 atoms, 12 k-points): 33 s (bands at 6 k-points) and 40 s (bands at 4 k-points) on 16 vCPUs (AMD EPYC).", "HSE06+SOC single point with band energies (36 atoms, 12 k-points, bands at 4 k-points): 3.2 min on 32 vCPUs (AMD EPYC).", "Together these used 2.0 vCPU-hours."]}}